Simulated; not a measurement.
{"formula": "LaNi4In6", "space_group": "I-42m", "property": "Bader charges", "method": {"name": "r²SCAN, with Bader's analysis of the density", "program": "our DFT code", "known_error": "In our tests on over 100 crystals, our DFT code's and VASP's mean charges of an element differed by 0.01 e in the median, and by about 0.3 e at most, in perchlorates, where our DFT code's match a calculation with all the electrons."}, "notes": ["A Bader charge is not an oxidation state: in a salt it's usually smaller, and in an alloy it also counts how the atoms share the space.", "Our own script averages the atoms' charges, and gives any maximum of the density on a bond between two like atoms of a non-metal or metalloid to those atoms.", "Electrons between the atoms, as in an electride, count as an atom's unless the density has a maximum there."], "structure": {"cell": {"a": 6.724, "c": 9.523}, "sites": [["La", "2a", 0, 0, 0], ["Ni", "8i", 0.1625, 0.1625, 0.4283], ["In", "4c", 0, 0.5, 0], ["In", "8i", 0.183, 0.183, 0.7067]], "relaxed_in": "r²SCAN", "starting_structure": "a calculated one from the Alexandria database"}, "values": {"mean_charges_e": {"La": 1.38, "Ni": -0.53, "In": 0.13}, "mean_basin_volumes_Å3": {"La": 22.7, "Ni": 15.1, "In": 22.1}}, "ground_state": {"method": "r²SCAN", "program": "our DFT code", "energy_above_hull_meV_per_atom": 2, "magnetic_order": "none"}, "run_times": {"this_property": ["Our DFT code, r²SCAN single point with Bader charges (11 atoms, 432 k-points): 58 s on 4 vCPUs (AMD EPYC)."]}}